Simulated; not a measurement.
{"material": "amorphous Al₀.₇Ta₀.₃O₁.₈ on monolayer MoTe₂", "family": "amorphous insulators on monolayer channels", "design": {"channel": "MoTe2", "host": "Al", "guest": "Ta", "share": 0.3, "nitrogen": 0}, "what": "one periodic stack of amorphous Al₀.₇Ta₀.₃O₁.₈ and monolayer MoTe₂, with two interfaces", "formula": "Al38Mo12Ta16H8O101Te24", "method": "A stack is periodic, with one perfect trigonal prismatic sheet of 12 formula units between the two faces of a film of the insulator. The film was melted and quenched alone by the learned potential PET-MAD, with every mass set to 25 u, and four hydrogens on each face, which extra anions balance (two H₂O in an oxide). Restraints kept it within 21 Å, the anions apart, and each hydrogen on an anion near its face. That potential, with D3's dispersion, laid the sheet on the film and set the stack's height. Then r²SCAN+rVV10 relaxed its atoms for up to about eight steps at Γ, and r²SCAN at one other k-point lined up the sheet and the film's middle by the potentials at their atoms. The insulator's edges are medians over 6 cells of the glass alone, which PET-MAD quenched and r²SCAN relaxed. They are from PBE0 with 1/ε∞ of exact exchange, in one snapshot of PET-MAD's zero-point and 300 K vibrations. The sheet is cut from the 2H crystal, as r²SCAN+rVV10 relaxes that. Its edges are the free sheet's in HSE06, each moved as spin–orbit coupling moves r²SCAN's. The code is our DFT code, but for the crystal, the spin–orbit shifts and the glass's ε∞, which are VASP's.", "check_against_measurements": {"summary": "This method failed its check, against 20 barriers for holes by photoemission on MoS₂ and WS₂ of one or more layers. A change of insulator was 1.31 eV off (root mean square), where 0.5 was allowed and predicting no change gives 1.28. The values were 1.0 eV off, and the worst, one each of TiO₂ and ZnO, 2.5 eV. Three changes of channel on silica were 0.95 eV off, against 0.57. Six conduction edges by internal photoemission were from 0.4 eV too low to 1.4 eV too high. These figures are from before hydrogen was tethered to the anions in the melt. The channel's gap, which the barrier for electrons subtracts, is unchecked, as are the density, the permittivity and the bonds.", "properties": {}}, "caveats": ["The barriers rest on the dipoles of the film's faces, which the potential and the assumed amount of hydrogen set, and the standard errors leave that out. The potential feels no long-range field, and nothing keeps a film unpolarised. So a stack's barriers are for the film's middle, between faces whose own can differ by 2 eV. An insulator that is grown on a sheet may meet it quite differently, and its screening of the sheet's gap isn't included.", "A stack has a gap if r²SCAN gives it over 0.3 eV at its one k-point. The others are averaged in, and the mean is unsound if they are the majority.", "By our own rule, a cell is partly crystallised if its cations' strongest Bragg peak is over half a perfect crystal's. Glassy ones have 0.15 to 0.4 of it, and some lie between.", "The hybrid's gaps of these glasses can miss those of real films by about 2 eV either way. Silica's is 9.9 eV against a measured 8.9 (Afanas'ev and Stesmans, 2000).", "The quick quench leaves defects in some films, such as molecules of water, or silicon with under four anions."], "this_stack": {"electron_barrier_ev": 1.426, "hole_barrier_ev": 3.844, "r2scan_gap_at_one_k_point_ev": 1.491}, "mean_of_all_stacks": {"electron_barrier_ev": 1.264, "hole_barrier_ev": 4.007, "percent_with_a_gap": 100.0}, "partly_crystallised": false, "strongest_bragg_peak_of_the_cations": 0.191, "closest_pair_across_without_hydrogen": {"atoms": "Te–O", "angstrom": 3.11}, "hydrogens_on_no_anion": 0, "oxygens_with_two_or_more_hydrogens": 2, "quench_ps": 13.8, "structure_from_learned_potential": {"lattice_angstrom": [[12.271, 0.0, 0.0], [-6.135, 10.627, 0.0], [0.0, 0.0, 24.335]], "sites_fractional": [["Mo", 0.1705, 0.6553, 0.0833], ["Te", 0.8375, 0.3224, 0.0097], ["Te", 0.8386, 0.3228, 0.1549], ["Mo", 0.3367, 0.988, 0.0826], ["Te", 0.0054, 0.656, 0.0086], ["Te", 0.0037, 0.6568, 0.1559], ["Mo", 0.1712, 0.156, 0.0829], ["Te", 0.8383, 0.8234, 0.0083], ["Te", 0.8391, 0.824, 0.1565], ["Mo", 0.3382, 0.49, 0.0836], ["Te", 0.0052, 0.1558, 0.0084], ["Te", 0.0048, 0.1564, 0.1564], ["Mo", 0.5055, 0.8227, 0.0844], ["Te", 0.1719, 0.4899, 0.0091], ["Te", 0.1699, 0.488, 0.1567], ["Mo", 0.5043, 0.3232, 0.0831], ["Te", 0.1718, 0.9901, 0.0086], ["Te", 0.1711, 0.9886, 0.1567], ["Mo", 0.6716, 0.6577, 0.0831], ["Te", 0.3381, 0.3233, 0.0094], ["Te", 0.3381, 0.3226, 0.1574], ["Mo", 0.8384, 0.9904, 0.0825], ["Te", 0.5044, 0.6569, 0.0099], ["Te", 0.5052, 0.6554, 0.1581], ["Mo", 0.6697, 0.1548, 0.0827], ["Te", 0.3385, 0.8204, 0.0105], ["Te", 0.3372, 0.8222, 0.1574], ["Mo", 0.8374, 0.4907, 0.0823], ["Te", 0.5034, 0.156, 0.009], ["Te", 0.5024, 0.1544, 0.1558], ["Mo", 0.0052, 0.8234, 0.0822], ["Te", 0.6699, 0.4909, 0.0095], ["Te", 0.6712, 0.4904, 0.1565], ["Mo", 0.0056, 0.3221, 0.0821], ["Te", 0.6696, 0.9879, 0.0091], ["Te", 0.6727, 0.9906, 0.1572], ["Ta", 0.1369, 0.8644, 0.3167], ["O", 0.7776, 0.7774, 0.3863], ["O", 0.4933, 0.2437, 0.8105], ["Al", 0.892, 0.9337, 0.4821], ["Ta", 0.9444, 0.2232, 0.4389], ["O", 0.7298, 0.8065, 0.4872], ["O", 0.7052, 0.5708, 0.4664], ["O", 0.86, 0.5065, 0.2612], ["Al", 0.7023, 0.5602, 0.6769], ["O", 0.8786, 0.4629, 0.8347], ["O", 0.2013, 0.8654, 0.4984], ["O", 0.7737, 0.1604, 0.3866], ["O", 0.478, 0.6232, 0.869], ["O", 0.9954, 0.0147, 0.5354], ["O", 0.6107, 0.7161, 0.7724], ["O", 0.66, 0.1704, 0.6869], ["Ta", 0.5265, 0.4444, 0.441], ["Al", 0.5681, 0.1067, 0.508], ["O", 0.2611, 0.5153, 0.4085], ["Al", 0.9045, 0.8229, 0.8737], ["O", 0.1794, 0.4904, 0.8446], ["O", 0.8289, 0.6891, 0.7039], ["Al", 0.6322, 0.7301, 0.4256], ["Al", 0.6946, 0.51, 0.5402], ["Al", 0.6342, 0.9772, 0.5769], ["O", 0.5453, 0.9542, 0.7495], ["O", 0.2742, 0.7779, 0.6844], ["O", 0.0658, 0.8867, 0.8415], ["O", 0.2026, 0.9849, 0.6026], ["O", 0.628, 0.4308, 0.7213], ["O", 0.1005, 0.5473, 0.5322], ["Al", 0.1984, 0.7111, 0.5073], ["O", 0.3531, 0.6862, 0.782], ["O", 0.8937, 0.6342, 0.3806], ["O", 0.5943, 0.1279, 0.8805], ["O", 0.3544, 0.3658, 0.4519], ["O", 0.7641, 0.006, 0.806], ["Al", 0.1586, 0.4649, 0.5716], ["Al", 0.6844, 0.24, 0.3949], ["O", 0.5611, 0.954, 0.5077], ["O", 0.3354, 0.7181, 0.4752], ["O", 0.101, 0.8667, 0.6988], ["O", 0.5475, 0.352, 0.3912], ["O", 0.1445, 0.8875, 0.39], ["Al", 0.049, 0.0221, 0.8051], ["O", 0.5062, 0.6406, 0.4753], ["O", 0.5812, 0.9777, 0.3222], ["O", 0.9475, 0.8201, 0.4639], ["Ta", 0.7127, 0.0912, 0.745], ["O", 0.4571, 0.7467, 0.6895], ["O", 0.8665, 0.3698, 0.6089], ["O", 0.2662, 0.4602, 0.5238], ["Al", 0.968, 0.5079, 0.4868], ["Al", 0.5876, 0.7338, 0.7039], ["Al", 0.6183, 0.6446, 0.8347], ["O", 0.0853, 0.2459, 0.4756], ["Al", 0.4236, 0.2359, 0.5533], ["O", 0.0044, 0.3777, 0.7712], ["O", 0.7569, 0.7886, 0.8471], ["O", 0.2629, 0.3555, 0.3182], ["Al", 0.029, 0.2573, 0.7454], ["Al", 0.9417, 0.8428, 0.6994], ["O", 0.3141, 0.9581, 0.304], ["Al", 0.7622, 0.8659, 0.7798], ["O", 0.5591, 0.5807, 0.3833], ["Al", 0.7729, 0.521, 0.8651], ["Al", 0.8348, 0.8314, 0.3164], ["O", 0.5029, 0.2461, 0.6155], ["O", 0.5496, 0.4269, 0.2914], ["O", 0.5876, 0.8442, 0.409], ["Al", 0.0825, 0.811, 0.4509], ["Ta", 0.7545, 0.2668, 0.8656], ["O", 0.0298, 0.1631, 0.8023], ["O", 0.1677, 0.3321, 0.7111], ["Ta", 0.8765, 0.2333, 0.5846], ["O", 0.0679, 0.6326, 0.751], ["O", 0.584, 0.6093, 0.6675], ["O", 0.6506, 0.1406, 0.5731], ["O", 0.5533, 0.1718, 0.3464], ["Ta", 0.3585, 0.7346, 0.6255], ["O", 0.8624, 0.0316, 0.433], ["O", 0.4932, 0.8685, 0.8872], ["O", 0.1293, 0.6767, 0.86], ["Al", 0.6057, 0.574, 0.3146], ["Al", 0.4547, 0.0076, 0.3442], ["Al", 0.8288, 0.6912, 0.4271], ["Al", 0.3404, 0.5741, 0.4706], ["Ta", 0.196, 0.8425, 0.842], ["O", 0.6839, 0.8612, 0.5846], ["O", 0.2328, 0.5693, 0.625], ["O", 0.1722, 0.1437, 0.649], ["O", 0.7164, 0.379, 0.9035], ["Al", 0.268, 0.3058, 0.6734], ["O", 0.7617, 0.383, 0.3554], ["Al", 0.5972, 0.3258, 0.3194], ["O", 0.6086, 0.5901, 0.5611], ["O", 0.7163, 0.7035, 0.2821], ["Al", 0.1166, 0.0621, 0.5823], ["O", 0.7333, 0.2221, 0.7907], ["Al", 0.9002, 0.0981, 0.8494], ["O", 0.6566, 0.3034, 0.2546], ["O", 0.4308, 0.95, 0.4108], ["O", 0.0509, 0.3079, 0.5881], ["Al", 0.281, 0.94, 0.5571], ["O", 0.2473, 0.5571, 0.2887], ["Al", 0.804, 0.9378, 0.6373], ["Al", 0.1067, 0.7206, 0.6886], ["O", 0.2626, 0.2009, 0.5428], ["O", 0.2857, 0.7975, 0.5707], ["O", 0.3824, 0.0431, 0.684], ["O", 0.863, 0.2038, 0.8838], ["O", 0.3597, 0.4048, 0.6214], ["O", 0.8766, 0.1548, 0.7165], ["O", 0.462, 0.6774, 0.5824], ["O", 0.5415, 0.3702, 0.5157], ["O", 0.0358, 0.2733, 0.371], ["O", 0.5011, 0.9394, 0.6205], ["O", 0.3947, 0.4481, 0.786], ["Ta", 0.0459, 0.5235, 0.8073], ["O", 0.0651, 0.6592, 0.4572], ["O", 0.0783, 0.6969, 0.3046], ["O", 0.9553, 0.9942, 0.8718], ["O", 0.724, 0.8859, 0.7019], ["O", 0.9398, 0.9306, 0.6424], ["O", 0.0353, 0.4726, 0.3406], ["Al", 0.6098, 0.7277, 0.5383], ["Al", 0.8868, 0.5213, 0.6024], ["O", 0.3607, 0.2539, 0.7129], ["O", 0.7395, 0.5139, 0.6133], ["O", 0.9952, 0.883, 0.3004], ["Ta", 0.2337, 0.0511, 0.6931], ["Ta", 0.7107, 0.9897, 0.3646], ["Al", 0.3895, 0.8236, 0.7419], ["O", 0.8479, 0.1864, 0.5126], ["O", 0.4211, 0.0837, 0.5379], ["O", 0.6392, 0.514, 0.8308], ["O", 0.1821, 0.0618, 0.7633], ["O", 0.9221, 0.9111, 0.7622], ["O", 0.3135, 0.9369, 0.8967], ["O", 0.869, 0.6711, 0.8902], ["O", 0.79, 0.0706, 0.6182], ["Al", 0.4839, 0.5493, 0.6093], ["O", 0.0159, 0.6402, 0.6334], ["Ta", 0.3429, 0.5537, 0.8193], ["O", 0.853, 0.5181, 0.5284], ["O", 0.2955, 0.8742, 0.7821], ["O", 0.9374, 0.3777, 0.4476], ["Ta", 0.5319, 0.117, 0.638], ["Ta", 0.1743, 0.4316, 0.3468], ["Ta", 0.9236, 0.5299, 0.3323], ["O", 0.8051, 0.9594, 0.3156], ["Al", 0.2352, 0.3059, 0.5018], ["Al", 0.4692, 0.8604, 0.4503], ["O", 0.6376, 0.2204, 0.4612], ["Ta", 0.4903, 0.358, 0.7679], ["H", 0.6739, 0.2353, 0.2573], ["H", 0.2097, 0.6086, 0.2821], ["H", 0.3336, 0.3698, 0.2957], ["H", 0.7769, 0.4224, 0.2536], ["H", 0.4935, 0.7903, 0.8825], ["H", 0.3871, 0.9246, 0.8981], ["H", 0.5615, 0.9313, 0.8655], ["H", 0.5281, 0.1404, 0.864]]}, "structure_after_r2scan": {"lattice_angstrom": [[12.271, 0.0, 0.0], [-6.135, 10.627, 0.0], [0.0, 0.0, 24.335]], "sites_fractional": [["Mo", 0.1607, 0.6459, 0.0836], ["Te", 0.83, 0.3169, 0.0094], ["Te", 0.8328, 0.318, 0.1529], ["Mo", 0.3285, 0.9843, 0.0831], ["Te", 0.9995, 0.6508, 0.0078], ["Te", 0.9967, 0.6513, 0.1567], ["Mo", 0.1613, 0.1479, 0.0835], ["Te", 0.8322, 0.8192, 0.0094], ["Te", 0.833, 0.8203, 0.1552], ["Mo", 0.3306, 0.4868, 0.084], ["Te", 0.9998, 0.151, 0.0076], ["Te", 0.9975, 0.1517, 0.1575], ["Mo", 0.5008, 0.8174, 0.0847], ["Te", 0.1662, 0.4848, 0.008], ["Te", 0.1619, 0.4814, 0.1578], ["Mo", 0.4995, 0.3182, 0.0836], ["Te", 0.1645, 0.9849, 0.0083], ["Te", 0.1629, 0.9818, 0.1578], ["Mo", 0.6624, 0.6509, 0.0833], ["Te", 0.3306, 0.3181, 0.0107], ["Te", 0.3305, 0.3173, 0.1568], ["Mo", 0.8325, 0.9888, 0.0823], ["Te", 0.497, 0.6518, 0.0098], ["Te", 0.4981, 0.6504, 0.1591], ["Mo", 0.6598, 0.147, 0.0821], ["Te", 0.3307, 0.8144, 0.0122], ["Te", 0.3292, 0.8158, 0.1571], ["Mo", 0.8303, 0.4883, 0.0816], ["Te", 0.4941, 0.1503, 0.009], ["Te", 0.4949, 0.1481, 0.1567], ["Mo", 0.0007, 0.8178, 0.082], ["Te", 0.6615, 0.4863, 0.0089], ["Te", 0.6655, 0.4867, 0.1568], ["Mo", 0.0017, 0.3168, 0.0814], ["Te", 0.6632, 0.9825, 0.0087], ["Te", 0.6663, 0.9864, 0.1578], ["Ta", 0.1434, 0.8681, 0.3156], ["O", 0.7843, 0.789, 0.3858], ["O", 0.493, 0.2433, 0.8076], ["Al", 0.8948, 0.9357, 0.4817], ["Ta", 0.9566, 0.2286, 0.4375], ["O", 0.7341, 0.81, 0.4872], ["O", 0.7098, 0.5797, 0.4646], ["O", 0.8545, 0.5143, 0.2636], ["Al", 0.7023, 0.5596, 0.6752], ["O", 0.8822, 0.4627, 0.837], ["O", 0.2024, 0.8655, 0.4975], ["O", 0.783, 0.1647, 0.3866], ["O", 0.477, 0.62, 0.8679], ["O", 0.9853, 0.0083, 0.5397], ["O", 0.6096, 0.7151, 0.7719], ["O", 0.6639, 0.1733, 0.6868], ["Ta", 0.5318, 0.4515, 0.4408], ["Al", 0.5675, 0.0985, 0.5066], ["O", 0.2517, 0.5194, 0.4077], ["Al", 0.9026, 0.8211, 0.8747], ["O", 0.1797, 0.4887, 0.8445], ["O", 0.826, 0.6874, 0.7049], ["Al", 0.6386, 0.7365, 0.4249], ["Al", 0.7003, 0.5168, 0.538], ["Al", 0.6374, 0.976, 0.5772], ["O", 0.548, 0.956, 0.7491], ["O", 0.2766, 0.78, 0.6846], ["O", 0.0619, 0.8815, 0.8409], ["O", 0.1912, 0.9735, 0.6033], ["O", 0.6282, 0.4268, 0.7176], ["O", 0.0989, 0.5519, 0.533], ["Al", 0.2021, 0.7127, 0.5054], ["O", 0.3509, 0.6821, 0.7799], ["O", 0.8954, 0.6414, 0.3782], ["O", 0.6028, 0.1177, 0.8861], ["O", 0.3642, 0.4051, 0.4536], ["O", 0.7667, 0.0073, 0.8057], ["Al", 0.1566, 0.4687, 0.5723], ["Al", 0.6937, 0.2422, 0.3965], ["O", 0.5635, 0.9482, 0.5083], ["O", 0.3366, 0.7154, 0.4744], ["O", 0.1017, 0.8666, 0.7009], ["O", 0.5297, 0.3441, 0.3921], ["O", 0.1495, 0.8945, 0.3888], ["Al", 0.0506, 0.0206, 0.8064], ["O", 0.5105, 0.6541, 0.4741], ["O", 0.5899, 0.9843, 0.3226], ["O", 0.9529, 0.8251, 0.4631], ["Ta", 0.7128, 0.0949, 0.7469], ["O", 0.4596, 0.7493, 0.689], ["O", 0.8649, 0.372, 0.6048], ["O", 0.2647, 0.4659, 0.5256], ["Al", 0.9713, 0.5116, 0.4848], ["Al", 0.587, 0.7311, 0.7032], ["Al", 0.6181, 0.6438, 0.8342], ["O", 0.094, 0.2483, 0.4765], ["Al", 0.4374, 0.2402, 0.5496], ["O", 0.0054, 0.3794, 0.7705], ["O", 0.7566, 0.7881, 0.8461], ["O", 0.2776, 0.3848, 0.3127], ["Al", 0.0274, 0.2562, 0.7461], ["Al", 0.9429, 0.8386, 0.703], ["O", 0.322, 0.9604, 0.3055], ["Al", 0.7621, 0.866, 0.7797], ["O", 0.5686, 0.5868, 0.3829], ["Al", 0.7709, 0.5174, 0.864], ["Al", 0.8407, 0.8372, 0.3143], ["O", 0.5142, 0.2509, 0.6128], ["O", 0.5612, 0.4299, 0.2926], ["O", 0.5944, 0.8497, 0.4076], ["Al", 0.0865, 0.8131, 0.4484], ["Ta", 0.7566, 0.2647, 0.8694], ["O", 0.0305, 0.1616, 0.8021], ["O", 0.1635, 0.3269, 0.7101], ["Ta", 0.8772, 0.234, 0.5842], ["O", 0.0682, 0.634, 0.7517], ["O", 0.5838, 0.6075, 0.6661], ["O", 0.6542, 0.1379, 0.5718], ["O", 0.5607, 0.1746, 0.3487], ["Ta", 0.3599, 0.7364, 0.6247], ["O", 0.872, 0.0368, 0.4329], ["O", 0.4768, 0.8577, 0.8851], ["O", 0.1334, 0.6781, 0.8598], ["Al", 0.6101, 0.5771, 0.3131], ["Al", 0.4614, 0.0099, 0.3457], ["Al", 0.834, 0.6991, 0.4248], ["Al", 0.3419, 0.5665, 0.468], ["Ta", 0.196, 0.8427, 0.8411], ["O", 0.6837, 0.857, 0.5855], ["O", 0.2316, 0.5725, 0.6259], ["O", 0.166, 0.1352, 0.6504], ["O", 0.7077, 0.3735, 0.9009], ["Al", 0.2634, 0.3015, 0.6719], ["O", 0.7598, 0.3877, 0.3599], ["Al", 0.6004, 0.3289, 0.3253], ["O", 0.6044, 0.5878, 0.5586], ["O", 0.7169, 0.7099, 0.282], ["Al", 0.0729, 0.0169, 0.5963], ["O", 0.7329, 0.2237, 0.7937], ["Al", 0.9027, 0.0978, 0.8502], ["O", 0.6641, 0.3027, 0.2583], ["O", 0.4398, 0.9536, 0.4131], ["O", 0.0513, 0.3115, 0.5896], ["Al", 0.2777, 0.9404, 0.5569], ["O", 0.2526, 0.589, 0.2941], ["Al", 0.8019, 0.9345, 0.6372], ["Al", 0.1099, 0.7223, 0.6893], ["O", 0.2911, 0.22, 0.5362], ["O", 0.2876, 0.7995, 0.5701], ["O", 0.3855, 0.0446, 0.6813], ["O", 0.8701, 0.2058, 0.8843], ["O", 0.3564, 0.4062, 0.6224], ["O", 0.8753, 0.1552, 0.7168], ["O", 0.4615, 0.6777, 0.5825], ["O", 0.5549, 0.3755, 0.5122], ["O", 0.0462, 0.2784, 0.3708], ["O", 0.5047, 0.9404, 0.6207], ["O", 0.3941, 0.4458, 0.7836], ["Ta", 0.048, 0.5241, 0.808], ["O", 0.0697, 0.6612, 0.4543], ["O", 0.0884, 0.7, 0.3083], ["O", 0.9553, 0.9922, 0.8718], ["O", 0.7268, 0.8811, 0.7017], ["O", 0.9397, 0.9247, 0.643], ["O", 0.0243, 0.4588, 0.331], ["Al", 0.6095, 0.7287, 0.5367], ["Al", 0.8911, 0.526, 0.6], ["O", 0.3594, 0.2515, 0.7109], ["O", 0.7448, 0.522, 0.611], ["O", 0.9996, 0.8832, 0.2989], ["Ta", 0.2397, 0.0552, 0.6954], ["Ta", 0.7198, 0.994, 0.3636], ["Al", 0.3917, 0.8236, 0.742], ["O", 0.8564, 0.1906, 0.5122], ["O", 0.4242, 0.0802, 0.5394], ["O", 0.638, 0.5119, 0.8269], ["O", 0.187, 0.0609, 0.7662], ["O", 0.9235, 0.9128, 0.762], ["O", 0.3075, 0.9368, 0.8973], ["O", 0.863, 0.6671, 0.8894], ["O", 0.7932, 0.0687, 0.6175], ["Al", 0.4818, 0.5482, 0.608], ["O", 0.0164, 0.6421, 0.6346], ["Ta", 0.3427, 0.5515, 0.8182], ["O", 0.8574, 0.5258, 0.5261], ["O", 0.2993, 0.8758, 0.7822], ["O", 0.9446, 0.3809, 0.4468], ["Ta", 0.5375, 0.1194, 0.6363], ["Ta", 0.1759, 0.4449, 0.3428], ["Ta", 0.9238, 0.5338, 0.3295], ["O", 0.8147, 0.968, 0.3133], ["Al", 0.2444, 0.3147, 0.5039], ["Al", 0.4724, 0.8552, 0.45], ["O", 0.6403, 0.2168, 0.462], ["Ta", 0.4944, 0.3612, 0.7667], ["H", 0.6897, 0.2401, 0.2614], ["H", 0.2123, 0.6387, 0.2884], ["H", 0.3112, 0.3669, 0.2805], ["H", 0.7457, 0.3893, 0.2534], ["H", 0.4931, 0.788, 0.8875], ["H", 0.373, 0.9134, 0.9026], ["H", 0.5563, 0.9345, 0.8794], ["H", 0.5287, 0.125, 0.8782]]}, "definitions": "The barrier for holes is the channel's valence edge less the insulator's, and that for electrons is the insulator's conduction edge less the channel's. By our own rule, the glass's valence edge passes over one filled level for every 20 anions, which in oxides usually puts it 0.2 to 0.7 eV under the highest, and with nitrogen can put it further. Its conduction edge passes over up to as many empty levels that are spread over fewer than ten atoms.", "run_times": ["r²SCAN and HSE06 on the channel in our DFT code, 2 runs (3 to 12 atoms): 17 to 235 s each on 16 vCPUs (AMD EPYC, Intel Xeon).", "melt, quench and vibrations of the glass with PET-MAD, 6 runs (112 atoms): 2,034 to 2,178 s each on 4 vCPUs (AMD EPYC).", "r²SCAN relaxation of the glass in our DFT code, 6 runs (112 atoms): 104 to 454 s each on 16 vCPUs (AMD EPYC, Intel Xeon).", "levels of the glass in our DFT code, once with HSE06 and twice with dielectric-dependent PBE0, 6 runs (112 atoms): 170 to 621 s each on 16 vCPUs (AMD EPYC, Intel Xeon).", "melt and quench of the film with PET-MAD, 16 runs (163 atoms): 2,739 to 3,248 s each on 4 vCPUs (AMD EPYC).", "relaxation of the sheet on the film with PET-MAD and D3, 16 runs (199 atoms): 315 to 907 s each on 4 vCPUs (AMD EPYC, Intel Xeon).", "r²SCAN+rVV10 relaxation of the stack in our DFT code, 16 runs (199 atoms): 102 to 354 s each on 16 vCPUs (AMD EPYC, Intel Xeon)."]}